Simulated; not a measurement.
{"formula": "CaLaCu2O5", "space_group": "P4/mmm", "property": "magnetic ground state among collinear orders", "method": {"name": "r²SCAN", "program": "dft", "known_error": "On oxides and halides that come out as metals without a U in our tests, it told rightly whether a magnet has a net moment or is an antiferromagnet in 25 of 44, and gave moments to 32 of 38 that have no magnetic order. Its competing phases and elements may have used any of our builds. Put on one zero, their energies agreed within 0.13 meV per atom in nine of ten, but about one magnetic run in fifty ended in another state."}, "notes": ["The moments are spins alone, and a site's is that within a sphere whose radius is about 0.4 of its atom's shortest bond.", "A label such as O1 counts that element's sites, in the structure's order.", "Without a U, r²SCAN can turn an insulating oxide or halide with moments into a metal.", "r²SCAN can give a metal moments that are too large, or that the real one lacks, and can choose the wrong order."], "caution": "Some of these results are doubtful; see the notes after them.", "structure": {"cell": {"a": 3.827, "c": 7.058}, "sites": [["Ca", "1a", 0, 0, 0], ["La", "1b", 0, 0, 0.5], ["Cu", "2h", 0.5, 0.5, 0.2205], ["O", "1d", 0.5, 0.5, 0.5], ["O", "4i", 0, 0.5, 0.2196]], "relaxed_in": "r²SCAN", "starting_structure": "a calculated one from the Alexandria database"}, "values": {"magnetic_order": "antiferromagnetic", "kind_of_order_is_decided_in_this_method": true, "net_moment_μB_per_formula_unit": 0.0, "site_moments_μB": {"Cu": [0.56, -0.56], "O1": [0.27, -0.27]}, "list_of_orders": [{"order": "the ground state's order (spins opposed in all of the Cu–Cu pairs at 3.07 Å, all at 3.82 Å and none at 3.97 Å)", "energy_meV_per_magnetic_atom": -56}, {"order": "spins opposed in none of the Cu–Cu pairs at 3.07 Å, all at 3.82 Å and none at 3.97 Å", "energy_meV_per_magnetic_atom": -41}, {"order": "spins opposed in none of the Cu–Cu pairs at 3.07 Å, all at 3.82 Å and all at 3.97 Å (0.3 μB on Cu)", "energy_meV_per_magnetic_atom": -2.0}, {"order": "spins opposed in all of the Cu–Cu pairs at 3.07 Å, half at 3.82 Å and none at 3.97 Å (0.2 μB on Cu)", "energy_meV_per_magnetic_atom": -1.0}, {"order": "no moments", "energy_meV_per_magnetic_atom": 0}]}, "ground_state": {"method": "r²SCAN", "program": "dft", "energy_above_hull_meV_per_atom": 57}, "notes_on_the_results": {"notes": ["By their coarse meshes of k-points, the list's energies can be several meV off.", "Spins are opposed in all of the Cu–Cu pairs at 3.11 Å and in all at 3.83 Å. The spins form (111) layers 1.1 to 1.4 Å apart, two up and two down. The pairs that O bridges at over 140° are Cu–O–Cu at 3.83 Å (180°), all opposed; and Cu–O–Cu at 3.94 Å (180°), all parallel.", "This is the lowest state found from 14 collinear starts. The list's distances and energies, per Cu, are from rougher runs with fewer k-points, on the structure relaxed from parallel spins. With the two compared states relaxed and with the full k-points, this state lies 54 meV per Cu below the state without moments."]}}